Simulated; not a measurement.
{"formula": "Nb2VSi6", "space_group": "C222", "property": "plasma frequency and Fermi velocity", "method": {"name": "r²SCAN", "program": "The DFT code and BoltzTraP2 26.3.1", "known_error": "In our tests on 28 metals, its plasma frequencies missed the measured ones by 13% in the median and were mostly too high, most of all in the magnets Fe and FeSn, at 1.7 and 2.6 times the measured."}, "notes": ["BoltzTraP2 interpolated the bands from 285 irreducible k-points. The sums over the Fermi surface are at 300 K, without spin–orbit coupling. The plasma frequency is Drude's, unscreened. All electrons are taken to have one mean free path λ, which isn't calculated. Correlations that make electrons heavier are left out."], "values": {"plasma_frequency_eV": 3.16, "rms_fermi_velocity_1e5_m_per_s": 3.68, "resistivity_times_mean_free_path_1e-16_ohm_m2": 19.9, "lowest_plasma_frequency_eV": 2.75, "highest_plasma_frequency_eV": 3.75, "resistivity_times_mean_free_path_along_best_axis_1e-16_ohm_m2": 19.1, "resistivity_times_mean_free_path_along_worst_axis_1e-16_ohm_m2": 21.3}, "structure": {"cell": {"a": 4.691, "b": 8.229, "c": 6.496}, "sites": [["Nb", "4k", 0.25, 0.25, 0.6654], ["V", "2a", 0, 0, 0], ["Si", "4g", 0, 0.3422, 0], ["Si", "8l", 0.2434, 0.4227, 0.3269]], "relaxed_in": "r²SCAN", "starting_structure": "a calculated one from the Alexandria database"}, "ground_state": {"method": "r²SCAN", "program": "dft", "energy_above_hull_meV_per_atom": 25, "magnetic_order": "none"}, "notes_on_the_results": {"notes": ["The plasma frequency is 3.75 eV along c, 2.89 along b and 2.75 along a, with a root mean square of 3.16. On their own k-mesh, these sums have 0.39 states per eV and atom at the Fermi level.", "The resistivity times λ is 19.1 × 10⁻¹⁶ Ω m² along b, 19.4 along c and 21.3 along a, with a harmonic mean of 19.9."]}, "run_times": {"this_property": ["r²SCAN single point with band energies (9 atoms, 400 k-points, bands at 111 k-points): 22 s on 4 vCPUs (AMD EPYC).", "r²SCAN single point with band energies, 2 runs (9 atoms, 400 k-points): 13 s (bands at 320 k-points) and 14 s (bands at 285 k-points) on 16 vCPUs (AMD EPYC).", "BoltzTraP2, band interpolation and Boltzmann transport, 2 runs (9 atoms, 4 bands): 5 s (111 irreducible k-points) and 6 s (285 irreducible k-points) on 4 vCPUs (AMD EPYC).", "Together these used 9.4 vCPU-minutes."]}}